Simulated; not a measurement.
{"formula": "SrCuP2", "space_group": "Fmm2", "property": "electric field gradients and quadrupole couplings", "method": {"name": "r²SCAN", "program": "dft", "known_error": "In our tests on 74 crystals, 83 quadrupole couplings of various elements lay typically 10% from the measured ones, and within 25% four times in five, though small ones can be far off."}, "notes": ["The gradients are for atoms at rest. Vzz is the tensor's principal value of largest size. A coupling is the size of eQVzz/h, for the isotope's tabulated quadrupole moment Q (Stone, IAEA, INDC(NDS)-0833, 2021). A site's number counts its element's sites in the structure's order."], "caution": "Some of these results are doubtful; see the notes after them.", "structure": {"cell": {"a": 5.462, "b": 21.759, "c": 5.351}, "sites": [["Sr", "8c", 0, 0.1171, 0], ["Cu", "8b", 0.25, 0.25, 0.2495], ["P", "8c", 0, 0.1871, 0.4996], ["P", "8d", 0.2004, 0, 0.7107]], "relaxed_in": "r²SCAN", "starting_structure": "a calculated one from the Alexandria database"}, "values": {"sites": {"Sr": {"Vzz_1e21_V_per_m2": -1.53, "asymmetry": 0.16, "isotope": "87Sr", "quadrupole_coupling_size_MHz": 11.3, "highest_NQR_line_MHz": 1.87}, "Cu": {"Vzz_1e21_V_per_m2": 1.68, "asymmetry": 0.34, "Vzz_axis": "along b", "isotope": "63Cu", "quadrupole_coupling_size_MHz": 8.94, "highest_NQR_line_MHz": 4.56}, "P1": {"Vzz_1e21_V_per_m2": -3.53, "asymmetry": 0.1}, "P2": {"Vzz_1e21_V_per_m2": -10.5, "asymmetry": 0.58}}}, "ground_state": {"method": "r²SCAN", "program": "dft", "energy_above_hull_meV_per_atom": 104, "magnetic_order": "none"}, "notes_on_the_results": {"notes": ["By Löwdin's projections, Cu's d orbitals hold 9.66 electrons, and dxy + dx²−y² − (dxz + dyz)/2 − dz² is +0.05, with z along the axis of Vzz. These counts move charge from anions to cations, so they compare only between sites with like neighbours, and to about 0.03 electron. A positive imbalance makes Vzz more positive, but uneven p orbitals, which aren't counted, often outweigh it.", "At Sr, P1 and P2, a coarser mesh of k-points may change the gradient by up to a quarter, or by 0.04 × 10²¹ V/m² where it is small."]}, "run_times": {"this_property": ["r²SCAN single point with electric field gradients, 2 runs (8 atoms): 26 s (1,152 k-points) and 32 s (2,592 k-points) on 16 vCPUs (Intel Xeon).", "r²SCAN single point (8 atoms, 585 k-points): 46 s on 4 vCPUs (Intel Xeon).", "Together these used 19 vCPU-minutes."]}}